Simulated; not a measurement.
{"formula": "HgZnTe2", "space_group": "Pmn2_1", "property": "band gap under pressure", "method": {"name": "r²SCAN+rVV10, from cells of slightly less and more volume with the shape and atoms relaxed, at 0 K", "program": "dft", "known_error": "In our tests of r²SCAN on nine mostly stiff crystals without moments, the gap's dE/d ln V was on average 1.0 eV from the measured one and its dE/dP 7 meV per GPa, though a soft crystal's error per GPa can be many times that."}, "notes": ["The remaining notes are on the crystal's structure and ground state.", "The ground state's two gaps alone don't show whether spin–orbit coupling has inverted the bands.", "With spin–orbit coupling a gap in r²SCAN+rVV10 is usually too narrow, unless the bands are inverted, so it needn't be nearer the real one than the gap without."], "caution": "Some of these results are doubtful; see the notes after them.", "values": {"gap_slope_with_pressure_meV_per_GPa": 71.9, "gap_slope_with_log_volume_eV": -3.38, "least_direct_gap_slope_with_log_volume_eV": -3.38, "hydrostatic_bulk_modulus_GPa": 47.1}, "structure": {"cell": {"a": 4.439, "b": 8.916, "c": 6.302}, "sites": [["Hg", "2a", 0, 0.1388, 0], ["Zn", "2a", 0, 0.6185, -0.0003], ["Te", "2a", 0, 0.3907, 0.2679], ["Te", "2a", 0, 0.8652, 0.2264]], "relaxed_in": "r²SCAN+rVV10", "starting_structure": "a calculated one from the Alexandria database"}, "ground_state": {"method": "r²SCAN+rVV10", "program": "dft", "energy_above_hull_meV_per_atom": 8, "band_gap_eV": 0.5, "band_gap_with_spin_orbit_eV": 0.28, "magnetic_order": "none"}, "notes_on_the_results": {"notes": ["With 2% less and more volume (steps of 0.02 in ln V), and the shape and atoms relaxed, the pressure changes by +0.98 and −0.90 GPa, which is a bulk modulus of 47.1 GPa. Each 1% of volume changes a by 0.36%, b by 0.33% and c by 0.32%.", "The r²SCAN+rVV10 gap changes by +69 meV when squeezed and by −66 meV when stretched, so dE/d ln V is −3.38 eV and dE/dP is 71.9 meV per GPa.", "The gap stays direct, so the least direct gap has nearly the same slope.", "Spin–orbit coupling may invert the bands, and these values, which leave it out, could then be far off.", "The remaining notes are on the crystal's structure and ground state.", "Another structure of this formula, one built by analogy in space group I-42d, lies 6 meV per atom below the crystal.", "In r²SCAN+rVV10, a gap as narrow as this crystal's is often half the real one, or less."]}, "run_times": {"this_property": ["r²SCAN+rVV10 relaxation in a fixed cell, 6 runs (8 atoms, 144 k-points): from 9 s (1 step) to 21 s (4 steps) on 16 vCPUs (AMD EPYC), summing to 99 s.", "r²SCAN+rVV10 single point with band energies, 3 runs (8 atoms, 96 k-points, bands at 36 k-points): 25 to 28 s each on 4 vCPUs (AMD EPYC), summing to 80 s.", "Together these used 32 vCPU-minutes."]}}